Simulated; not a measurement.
{"material": "a (100) superlattice of anatase TiO₂ and GeO₂, with 1 and 1 planes of cations in turn, stress-free", "wanted": "its energy against competing phases", "series": ["a (100) superlattice of anatase TiO₂ and another oxide, with 1 and 1 planes of cations in turn, stress-free: that oxide changes", "a (hkl) superlattice of anatase TiO₂ and GeO₂, with 1 and 1 planes of cations in turn, stress-free: the layers' plane changes", "a (100) superlattice of anatase TiO₂ and GeO₂, stress-free: the number of planes of each changes"], "method": "Plane-wave PAW DFT in VASP 6.6.1 (a patched build, r10), at 0 K and without spin, in a neutral periodic cell, Ti₄Ge₄O₁₆. It has a cutoff of 600 eV, mostly the GW potentials, a correction for Pulay stress, and 8 k-points, moved a quarter of a step off Γ. The learned potential PET-MAD searched for distortions from 34 shaken starts, and PBEsol relaxed its lowest minimum. Each functional relaxed the atoms and the lattice itself, and went on downhill wherever a vibration at Γ was unstable, alone or with a strain, whose stiffness was taken from the learned potential. So only distortions with this cell's period were tried. Each other phase has its own search and relaxations, in a cell and on a k-mesh of its own. HSE06's energies are for the r²SCAN+rVV10 structures, as PBEsol's on a fine k-mesh plus the hybrid's change from it on a coarse one.", "definitions": "A formula unit is that of the undoped host, TiO₂, with its share of any added or missing atoms. Energies have no zero-point or thermal part, and no surfaces. A cell's framework is the bonds of the cations on Ti's sites, up to 1.3 times each one's mean length. The cell counts as its phase while it keeps most of the ideal framework's bonds, gains few others, and keeps roughly its shape, so it may be tilted, distorted, or rebuilt around a dopant. Coordinations are Hoppe's effective ones. Other compounds of these elements, which weren't tried, may lie lower.", "known_errors": ["Against measurements, where the first method is judged by marks that were set beforehand.", "The enthalpy from undoped rutile to anatase, brookite and α-PbO₂-type TiO₂, in r²SCAN+rVV10, PBEsol, the LDA and HSE06: 3 changes are off by 169%, 287%, 240% and 305% of their mean size (mark 50%); the sign is right in 0, 0, 0 and 0 of 3 (mark 100%). That misses.", "No superlattice has a check against measurements.", "No energy of splitting has a check against measurements.", "In four cases, finer k-meshes moved these energies by up to 1.5 meV per formula unit (6% of that difference), and HSE06's by up to 4 meV (1% of that one).", "The learned potential slightly favours polar forms. Of the first 135 cells that were searched again from another seed, two ended lower, by 1 and 4 meV per formula unit. "], "a_formula_unit_could_split_into": {"anatase TiO₂": 0.5, "rutile GeO₂": 0.5}, "its energy over the compounds into which it could split, in meV per formula unit": {"r²SCAN+rVV10": 183.1, "PBEsol": 134.7, "LDA": 161.6, "HSE06": 137.5, "methods_agree_on_the_sign": "yes"}, "each_phase_in_r²SCAN+rVV10": {"anatase": {"space_group": "P2_1/m", "a_b_c_A": [3.694, 3.735, 9.471], "volume_per_formula_unit_A3": 32.66, "mean_bond_A_and_coordination": {"Ge": [1.891, 6.0], "Ti": [1.94, 5.9]}, "framework's_bonds": {"ideal": 48, "lost": 0, "new": 0}, "largest_shift_from_an_ideal_site_A": 0.15, "HSE06_gap_eV": 3.79}, "anatase TiO₂": {"space_group": "I4_1/amd", "a_b_c_A": [3.775, 3.775, 9.528], "volume_per_formula_unit_A3": 33.94, "mean_bond_A_and_coordination": {"Ti": [1.945, 6.0]}, "framework's_bonds": {"ideal": 48, "lost": 0, "new": 0}, "largest_shift_from_an_ideal_site_A": 0.0, "HSE06_gap_eV": 3.69}, "rutile GeO₂": {"space_group": "P4_2/mnm", "a_b_c_A": [4.404, 4.404, 2.875], "volume_per_formula_unit_A3": 27.87, "mean_bond_A_and_coordination": {"Ge": [1.887, 6.0]}, "framework's_bonds": {"ideal": 48, "lost": 0, "new": 0}, "largest_shift_from_an_ideal_site_A": 0.0, "HSE06_gap_eV": 3.77}}, "run_times": ["a search with the learned potential PET-MAD, 3 runs (24 atoms): 45 to 94 s each on 16 vCPUs (AMD EPYC).", "PBEsol relaxation in VASP, 6 runs (24 atoms): 164 to 216 s each on 16 vCPUs (AMD EPYC, Intel Xeon).", "PBEsol forces on displaced atoms in VASP, 4 runs (24 atoms): 558 to 830 s each on 16 vCPUs (AMD EPYC).", "r²SCAN+rVV10 relaxation in VASP, 7 runs (24 atoms): 640 to 1,412 s each on 16 vCPUs (AMD EPYC, Intel Xeon).", "PBEsol permittivity and Born charges by perturbation theory in VASP, 4 runs (24 atoms): 553 to 937 s each on 16 vCPUs (AMD EPYC, Intel Xeon).", "r²SCAN+rVV10 forces on displaced atoms in VASP, 6 runs (24 atoms): 676 to 1,075 s each on 16 vCPUs (AMD EPYC).", "r²SCAN+rVV10 forces on a crystal that slides across the grid in VASP, 4 runs (24 atoms): 154 to 406 s each on 16 vCPUs (AMD EPYC, Intel Xeon).", "r²SCAN+rVV10 relaxation under constant forces in VASP (24 atoms): 695 s on 16 vCPUs (Intel Xeon).", "r²SCAN+rVV10 levels on a fine mesh in VASP (24 atoms): 467 s on 16 vCPUs (AMD EPYC).", "PBEsol relaxation under constant forces in VASP (24 atoms): 166 s on 16 vCPUs (AMD EPYC).", "PBEsol levels on a fine mesh in VASP, 4 runs (24 atoms): 126 to 354 s each on 16 vCPUs (AMD EPYC, Intel Xeon).", "LDA relaxation in VASP, 3 runs (24 atoms): 190 to 311 s each on 16 vCPUs (AMD EPYC, Intel Xeon).", "LDA forces on displaced atoms in VASP, 3 runs (24 atoms): 302 to 407 s each on 16 vCPUs (AMD EPYC).", "LDA permittivity and Born charges by perturbation theory in VASP (24 atoms): 524 s on 16 vCPUs (Intel Xeon).", "LDA relaxation under constant forces in VASP (24 atoms): 134 s on 16 vCPUs (AMD EPYC).", "LDA levels on a fine mesh in VASP (24 atoms): 222 s on 16 vCPUs (AMD EPYC).", "HSE06 single point in VASP, 3 runs (24 atoms): 485 to 665 s each on 32 vCPUs (AMD EPYC, Intel Xeon).", "dielectric-dependent hybrid single point in VASP (24 atoms): 746 s on 32 vCPUs (AMD EPYC)."]}